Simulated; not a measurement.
{"formula": "AgZn2GaO4", "space_group": "I-42m", "property": "dielectric response", "method": {"name": "r²SCAN perturbation theory, at 0 K", "program": "dft", "known_error": "In our tests against measurements, in r²SCAN, electronic permittivities under 5, in transition metals' compounds, were typically 10% off (4 crystals), and static ones under 20 were 4% off (85, mostly measured at room temperature)."}, "notes": ["In our tests on crystals that have gaps under 1.5 eV and no Pb or Bi, the electronic permittivity was up to 40% off.", "The indices and the reflectance, at normal incidence, hold well below the gap and above the vibrations, and the polarisability is by Clausius and Mossotti's relation. A single permittivity is a mean over directions, and the single index and the reflectance follow from the mean electronic permittivity. The principal indices are listed lowest first, and the birefringence is their spread.", "Tensors have x along a and y in the plane of a and b, and a Born tensor is that of the atom at its site's listed position, with a row for each direction of the field.", "The listed frequencies are harmonic, at Γ and transverse, with each degenerate set given once. Stability away from Γ wasn't calculated.", "The static permittivity is for a cell that keeps its shape, so it leaves out any part from a piezoelectric strain.", "The remaining notes are on the crystal's structure and ground state.", "r²SCAN puts Cu's and Ag's filled d levels too high, so such a compound's gap is typically 0.8 to 1.5 eV too narrow, and can close."], "caution": "Some of these results are doubtful; see the notes after them.", "structure": {"cell": {"a": 4.84, "c": 8.588}, "sites": [["Ag", "2a", 0, 0, 0], ["Zn", "4d", 0, 0.5, 0.25], ["Ga", "2b", 0, 0, 0.5], ["O", "8i", 0.2091, 0.2091, 0.3637]], "relaxed_in": "r²SCAN", "starting_structure": "a calculated one from the Alexandria database"}, "values": {"static_permittivity": 9.92, "electronic_permittivity": 4.93, "ionic_permittivity": 4.99, "refractive_index": 2.22, "principal_refractive_indices": [2.201, 2.23, 2.23], "birefringence": 0.03, "reflectance_below_the_gap": 0.144, "electronic_polarisability_Å3_per_formula_unit": 13.6, "static_permittivity_tensor": [[9.44, 0, 0], [0, 9.44, 0], [0, 0, 10.9]], "electronic_permittivity_tensor": [[4.97, 0, 0], [0, 4.97, 0], [0, 0, 4.84]], "born_charges_e": [{"site": "Ag", "mean": 1.27, "tensor": [[1.29, 0, 0], [0, 1.29, 0], [0, 0, 1.23]]}, {"site": "Zn", "mean": 2.22, "tensor": [[2.29, 0.02, 0], [-0.02, 2.29, 0], [0, 0, 2.09]]}, {"site": "Ga", "mean": 2.76, "tensor": [[2.7, 0, 0], [0, 2.7, 0], [0, 0, 2.89]]}, {"site": "O", "mean": -2.12, "tensor": [[-2.14, -0.04, 0.19], [-0.04, -2.14, 0.19], [0.15, 0.15, -2.07]]}], "infrared_active_frequencies_cm-1": [68, 75, 171, 231, 243, 329, 333, 432, 598, 615], "permittivity_that_each_adds": [0.02, 0.15, 0.07, 0.41, 0.69, 0.97, 0.73, 1.54, 0.22, 0.2], "other_optical_frequencies_cm-1": [128, 407, 447, 493, 652], "highest_polar_longitudinal_frequency_cm-1": 664}, "ground_state": {"method": "r²SCAN", "program": "dft", "energy_above_hull_meV_per_atom": 79, "magnetic_order": "none"}, "notes_on_the_results": {"notes": ["The k-mesh may be coarse for the vibrations. It wasn't refined further, since a small error in their forces would change the static permittivity by under 4%.", "The least direct gap is only 0.73 eV in r²SCAN, whose gaps are usually too narrow, so the electronic permittivity and the figures that follow from it may be too large. In our tests r²SCAN's ε∞ was 7% above measurement in GaAs, but 29% in Cu₂O, whose band edge has d states.", "Of the 4.99 that the ions add to the mean permittivity, 1.54 comes from the vibration at 432 cm⁻¹ (kinetic energy 83% O and 12% Zn), 0.97 from that at 329 cm⁻¹ (75% O and 24% Ga) and 0.73 from that at 333 cm⁻¹ (82% O). The lowest vibration that adds 0.1 or more is at 75 cm⁻¹ (69% Ag, 14% Ga and 11% Zn), and adds 0.15. The polar vibrations' mean frequency, weighted by what each adds and taken over inverse squares, is 260 cm⁻¹. That leaves out those under 75 cm⁻¹, which together add only 0.02.", "The lowest optical vibration's kinetic energy is 58% Ag, 29% Zn and 11% O, and the highest one's 100% O."]}, "run_times": {"this_property": ["r²SCAN DFPT Γ-point phonons, permittivity and Born charges with their ground state (8 atoms, 432 k-points, 12×12×12 k-mesh for the density and further k-points of its own for the field's response): 2.1 min on 16 vCPUs (AMD EPYC)."]}}